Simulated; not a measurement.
{"step": "HfCp(NH)* → Hf(NH)* + (Cp)*", "abbreviations": {"Cp": "cyclopentadienyl, C5H5"}, "face": "HfN(100)", "about": "Part of a network of reactions for the thermal atomic layer deposition of HfN on itself. The slab was cut from the crystal at rev-vdW-DF2's lattice (a = 4.529 Å), and is 6.9 Å thick, with its lowest 50% of atoms held and Hf and N outermost. In rev-vdW-DF2 it had the lowest surface energy of 6 endings with the film's own formula, of 6 low-index faces that aren't polar, each in its smallest cell. In rev-vdW-DF2's tests of this slab with Cl, CO and an adatom, a finer k-mesh than the energies' moved an energy of adsorption by up to 0.02 eV (1.1%), a wider cell (where the site was the same) by 0.01 eV (0.6%), and more held layers by 0.07 eV (3.0%), where the percentages are of those energies' mean size. Its low work function can bring the program's warning of density in the vacuum, but 7.5 Å more vacuum moved the energies of NH₃, NH₂ and Br by at most 0.001 eV (0.1% of their binding). Vibrations are taken on a rigid slab, so by the reduced mass the stretch of a bond to one of its N, other than H's, can be a quarter or more too low.", "method": "Plane-wave PAW DFT in our DFT code. rev-vdW-DF2 made the structures and vibrations, from starts that learned potentials proposed, and r²SCAN+rVV10, optB88-vdW and RPBE are single points on those structures. optB88-vdW is close kin to rev-vdW-DF2, so their agreement shows little, and RPBE has no dispersion, so it binds large fragments too weakly. A star marks what is adsorbed. Each fragment is alone in its cell on a clean face, where a film that grows is crowded and rough. Energies are electronic, with no zero-point energy unless they say so. The slab is Hf40N40, with its lowest 40 atoms held, in a cell of 1.03 nm² by 25 Å, with a dipole correction. Its k-mesh is 2×2 shifted for structures and 3×3 for energies, which are extrapolated from a Gaussian smearing of 0.2 eV. Each energy had a search for lower electronic states. rev-vdW-DF2's also tested for a magnet, and the other methods have spin only where it found one. Wavenumbers are with the slab held still, so by the reduced mass the stretch of a bond to one of its atoms is too low, by up to about half where that atom is much the lighter. Reactants and products are each at their lowest found, and apart, from runs that aren't among those timed here. Atoms count as bonded within 1.22 times the sum of their covalent radii plus 0.1 Å, and hollows of different stacking aren't told apart.", "search": "The learned potential PET-MAD began 32 scans, and refined the lowest. Another learned potential climbed from 32 copies of the lowest tops. DFT tried 2 of the lowest paths, and a lower one may exist. Moves between sites and conformers are taken to be faster than the step. One calculator jumped between all these structures, which is the likely cause of any warning on its trajectory's energy.", "known_errors": ["Against 15 barriers of small molecules on Ru, Rh, Ir and NiAl, derived from measurements (three are those of functionals that match molecular beams, one of them RPBE), the mean absolute error was 0.41 eV (46% of the mean size) in rev-vdW-DF2, 0.50 (55%) in r²SCAN+rVV10, 0.35 (39%) in optB88-vdW and 0.16 (18%) in RPBE. On average rev-vdW-DF2 put the 7 from the gas 0.56 eV (77%) too low, the 5 splittings on the surface 0.29 eV (31%) too low and the 3 recombinations 0.28 eV (22%) too high. In rev-vdW-DF2, 29 differences between them of over 0.2 eV (0.87 on average) were 58% off, and 86% had the right sign. So rev-vdW-DF2 missed our pass mark (0.2 eV and 25%, with differences under 50% off and 85% right in sign). RPBE met it. Trends between faces are barely tested. No measured case had a halogen, a precursor or a large ligand, or was on Mo or a silicide.", "In all 26 whole reactions that were checked against tabulated enthalpies (of metal halides, carbonyls and RuO₄), all four methods put the way from the gaseous precursor to the film too far uphill, by a mean 1.6 to 1.9 eV a molecule (47% to 57% of the mean size). Their spread doesn't show this error, and how it's shared among the steps is unknown.", "A random 162 steps were searched again on PET-MAD alone, about three times as hard and from another seed. In rev-vdW-DF2 its top was over 0.1 eV lower (about 14% of a typical barrier) in 24, and that much higher in 11. Only 10 of the lower ones were converged saddles that lead to the products, and those were at most 0.5 eV lower.", "As a test of the program alone, VASP made r²SCAN+rVV10 single points on the same structures for 1099 steps of smaller fragments without spin. Its barriers differed from our DFT code's by a mean 0.004 eV (0.6% of their mean size), and by at most 0.03."], "outcome": "The top is a saddle that was converged on DFT's forces, with a negative curvature along its mode. DFT relaxations from its two sides gave the structures before and after it. Those could stop at 0.05 eV/Å, so either may be a shelf and no true minimum.", "top_above_the_reactants_eV": {"rev-vdW-DF2": 1.59, "r²SCAN+rVV10": 1.7, "optB88-vdW": 1.5, "RPBE": 1.85, "range": "0.35 eV, 21% of their mean size (0.20 eV without RPBE)"}, "reaction_energy_eV": {"rev-vdW-DF2": 1.02, "r²SCAN+rVV10": 1.1, "optB88-vdW": 0.95, "RPBE": 1.3, "range": "0.35 eV, 32% of their mean size (0.15 eV without RPBE)", "signs": "agree"}, "rates": {"about": "By transition-state theory, at kT/h over the highest in free energy of the top and the two sides, with no tunnelling, diffusion or count of equivalent paths. Where two fragments meet, a constant is per site, and is to be multiplied by both coverages. The adsorbate's atoms vibrate harmonically on a rigid slab, with imaginary modes and those under 50 cm⁻¹ raised to that, which understates the entropy of what is loosely bound.", "°C": [200, 300, 400], "forward": {"rev-vdW-DF2_zero_point_change_to_the_top_eV": -0.06, "rev-vdW-DF2_prefactor_over_the_top_at_300_°C_per_s": "7.3e+12", "log10_rate_constant_per_s": {"rev-vdW-DF2": [-3.5, -0.6, 1.4], "r²SCAN+rVV10": [-4.7, -1.5, 0.6], "optB88-vdW": [-2.5, 0.2, 2.1], "RPBE": [-6.3, -2.9, -0.5], "range": [3.8, 3.1, 2.6], "range_without_RPBE": [2.2, 1.7, 1.5]}}, "backward": {"rev-vdW-DF2_zero_point_change_to_the_top_eV": 0.0, "rev-vdW-DF2_prefactor_over_the_top_at_300_°C_per_s": "1.2e+12", "log10_rate_constant_per_s": {"rev-vdW-DF2": [6.0, 7.0, 7.8], "r²SCAN+rVV10": [5.7, 6.8, 7.6], "optB88-vdW": [6.2, 7.2, 7.9], "RPBE": [6.1, 7.2, 7.9], "range": [0.5, 0.4, 0.3], "range_without_RPBE": [0.5, 0.4, 0.3]}}}, "in_rev-vdW-DF2": {"apart": {"HfCp(NH)*": "Hf to 4 Hf and 1 N; C to 1 Hf; N to 1 Hf", "Hf(NH)*": "Hf to 4 Hf and 1 N; N to 1 Hf", "(Cp)*": "C to 1 Hf (×2)"}, "along_the_path": {"before": {"eV_against_the_top_on_the_structures_mesh": -1.58, "parting_Hf1–C6_Å": 2.53, "bonded": "Hf to 4 Hf and 1 N; C to 1 Hf; N to 1 Hf"}, "top": {"eV_against_the_top_on_the_structures_mesh": 0.0, "parting_Hf1–C6_Å": 3.88, "bonded": "Hf to 4 Hf and 1 N; C to 1 Hf (×2); N to 1 Hf"}, "after": {"eV_against_the_top_on_the_structures_mesh": -0.35, "parting_Hf1–C6_Å": 4.25, "bonded": "Hf to 4 Hf and 1 N; C to 1 Hf (×5); N to 1 Hf"}}, "at_the_top": {"bonds_to_the_slab_Å": {"Hf1–N(s)": [2.11], "Hf1–Hf(s)": [3.06, 3.1, 3.21, 3.22], "C2–Hf(s)": [2.65], "C10–Hf(s)": [2.57], "N12–Hf(s)": [2.11]}, "own_bonds_Å": {"C2–C4": 1.43, "C4–C6": 1.41, "C6–C8": 1.41, "C2–C10": 1.42, "C8–C10": 1.43, "Hf1–N12": 1.97}, "bader_charge_e": -0.9, "bader_charges_e": {"Hf1": 0.93, "C2": -0.16, "C4": -0.15, "C6": -0.06, "C8": -0.13, "C10": -0.2, "N12": -1.46}, "work_function_eV": {"clean": 2.87, "with_it": 3.29}, "d_band_centre_of_the_bonded_atoms_when_clean_eV": 1.44, "largest_move_of_a_slab_atom_Å": 0.23, "wavenumbers_cm-1": "26i 59 70 84 90 124 135 149 179 244 248 423 524 584 593 632 690 700 742 795 810 831 832 978 992 1029 1039 1112 1224 1333 1346 1406 1416 3055 3065 3080 3083 3098 3400", "structure_Å": "Hf1 0.00 0.00 2.10; C2 5.15 2.95 2.54; H3 6.13 3.43 2.53; C4 4.91 1.55 2.73; H5 5.68 0.78 2.80; C6 3.52 1.38 2.94; H7 3.02 0.42 3.10; C8 2.89 2.63 2.82; H9 1.82 2.83 2.95; C10 3.90 3.62 2.60; H11 3.76 4.70 2.66; N12 -1.71 0.96 2.15; H13 -2.22 1.28 2.98; Hf(s) 2.13 -0.97 -0.09; Hf(s) -0.96 -2.02 -0.05; Hf(s) 1.15 2.12 -0.04; Hf(s) -1.99 1.10 0.06; N(s) 0.06 0.07 -0.01; Hf(s) 4.15 3.10 0.09"}}, "run_times": ["a search for a fragment's poses with the learned potential PET-MAD (93 atoms): 1,112 s on 16 vCPUs (Intel Xeon).", "a search for a step's saddles with the learned potential PET-MAD (93 atoms): 1,409 s on 16 vCPUs (Intel Xeon).", "rev-vdW-DF2 search for a saddle and its ends in our DFT code, with the learned potential PET-MAD choosing the steps, 2 runs (93 atoms): 1,254 to 3,374 s each on 16 vCPUs (AMD EPYC).", "rev-vdW-DF2 relaxation of a slab in our DFT code (80 atoms): 41 s on 16 vCPUs (AMD EPYC).", "rev-vdW-DF2 single point on a slab in our DFT code, with a search for lower electronic states, 3 runs (80 to 93 atoms): 50 to 664 s each on 16 vCPUs (AMD EPYC, Intel Xeon).", "r²SCAN+rVV10 single point on a slab in our DFT code, with a search for lower electronic states, 2 runs (80 to 93 atoms): 185 to 353 s each on 16 vCPUs (AMD EPYC, Intel Xeon).", "optB88-vdW single point on a slab in our DFT code, with a search for lower electronic states, 2 runs (80 to 93 atoms): 68 to 228 s each on 16 vCPUs (AMD EPYC, Intel Xeon).", "RPBE single point on a slab in our DFT code, with a search for lower electronic states, 2 runs (80 to 93 atoms): 60 to 72 s each on 16 vCPUs (AMD EPYC).", "searches for saddles and their ends with a learned potential, and not DFT (93 atoms): 29 s on one shared H100.", "rev-vdW-DF2 relaxation of a held top in our DFT code, with the learned potential PET-MAD choosing the steps (93 atoms): 96 s on 16 vCPUs (AMD EPYC).", "rev-vdW-DF2 force constants of an adsorbate by finite differences in our DFT code, 3 runs (93 atoms): 562 to 711 s each on 16 vCPUs (AMD EPYC, Intel Xeon)."]}